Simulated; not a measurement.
{"formula": "Ta2Nb5Mo4", "space_group": "C2/m", "property": "electric field gradients and quadrupole couplings", "method": {"name": "r²SCAN", "program": "dft", "known_error": "In our tests on 74 crystals, 83 quadrupole couplings of various elements lay typically 10% from the measured ones, and within 25% four times in five, though small ones can be far off."}, "notes": ["The gradients are for atoms at rest. Vzz is the tensor's principal value of largest size. A coupling is the size of eQVzz/h, for the isotope's tabulated quadrupole moment Q (Stone, IAEA, INDC(NDS)-0833, 2021). A site's number counts its element's sites in the structure's order.", "Spin–orbit coupling is left out, which can move the gradients at and beside Ta. In our tests it moved some heavy elements' by next to nothing, and Bi's in Bi₂Se₃ by over half."], "caution": "Some of these results are doubtful; see the notes after them.", "structure": {"cell": {"a": 16.514, "b": 3.232, "c": 7.291, "beta": 105.86}, "sites": [["Ta", "4i", 0.0876, 0, 0.4505], ["Nb", "2a", 0, 0, 0], ["Nb", "4i", 0.1773, 0, 0.9084], ["Nb", "4i", 0.268, 0, 0.3576], ["Mo", "4i", 0.364, 0, 0.8176], ["Mo", "4i", 0.4539, 0, 0.2727]], "relaxed_in": "r²SCAN", "starting_structure": "a calculated one from the Alexandria database"}, "values": {"sites": {"Ta": {"Vzz_1e21_V_per_m2": 3.95, "asymmetry": 0.75, "isotope": "181Ta", "quadrupole_coupling_size_MHz": 303, "highest_NQR_line_MHz": 60.9}, "Nb1": {"Vzz_1e21_V_per_m2": -1.39, "asymmetry": 0.79, "Vzz_axis": "at 81° to its shortest bond (to Mo)", "isotope": "93Nb", "quadrupole_coupling_size_MHz": 10.7, "highest_NQR_line_MHz": 1.69}, "Nb2": {"Vzz_1e21_V_per_m2": -0.81, "asymmetry": 0.52, "Vzz_axis": "at 59° to its shortest bond (to Mo)", "isotope": "93Nb", "quadrupole_coupling_size_MHz": 6.27, "highest_NQR_line_MHz": 1.02}, "Nb3": {"Vzz_1e21_V_per_m2": -2.43, "asymmetry": 0.97, "Vzz_axis": "at 36° to its shortest bond (to Mo)", "isotope": "93Nb", "quadrupole_coupling_size_MHz": 18.8, "highest_NQR_line_MHz": 2.88}, "Mo1": {"Vzz_1e21_V_per_m2": 1.15, "asymmetry": 0.07, "isotope": "95Mo", "quadrupole_coupling_size_MHz": 0.614, "highest_NQR_line_MHz": 0.184}, "Mo2": {"Vzz_1e21_V_per_m2": null}}}, "ground_state": {"method": "r²SCAN", "program": "dft", "energy_above_hull_meV_per_atom": 0, "magnetic_order": "none"}, "notes_on_the_results": {"notes": ["In 10²¹ V/m², Vzz comes out as +0.29 (asymmetry 0.12) at Mo2. That isn't given as a value, since it changes much with the k-points.", "At Nb1, a coarser mesh of k-points changes the gradient by 9%.", "At Nb2, a coarser mesh of k-points changes the gradient by 19%.", "At Nb3, a coarser mesh of k-points changes the gradient by 7%.", "By Löwdin's projections, Nb1's d orbitals hold 4.24 electrons, and dxy + dx²−y² − (dxz + dyz)/2 − dz² is −0.01, with z along the axis of Vzz; Nb2's d orbitals hold 4.31 electrons, and dxy + dx²−y² − (dxz + dyz)/2 − dz² is +0.01, with z along the axis of Vzz; Nb3's d orbitals hold 4.35 electrons, and dxy + dx²−y² − (dxz + dyz)/2 − dz² is 0.00, with z along the axis of Vzz. These counts move charge from anions to cations, so they compare only between sites with like neighbours, and to about 0.03 electron. A positive imbalance makes Vzz more positive, but uneven p orbitals, which aren't counted, often outweigh it.", "At Ta and Mo1, a coarser mesh of k-points may change the gradient by up to a quarter, or by 0.04 × 10²¹ V/m² where it is small.", "Where the asymmetry is near 1, Vzz's sign and axis say little."]}, "run_times": {"this_property": ["r²SCAN single point with electric field gradients, 2 runs (11 atoms): 14 s (525 k-points) and 25 s (1,152 k-points) on 16 vCPUs (AMD EPYC).", "r²SCAN single point (11 atoms, 525 k-points): 15 s on 16 vCPUs (AMD EPYC).", "Together these used 14 vCPU-minutes."]}}